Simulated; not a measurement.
{"formula": "Ca4YAu5", "space_group": "P4/mmm", "property": "orbital make-up of the electronic states", "method": {"name": "r²SCAN, with Löwdin's projections of the states", "program": "our DFT code", "known_error": "In our tests on 61 crystals, our DFT code and VASP agreed within 0.05 eV on a centre and 1 point on a share nine times in ten, but another choice of orbitals often changes a share by 10 to 60% of itself, and typically moves a centre by 0.1 eV, or by 0.3 for an early metal's d and 0.7 for a metal's p."}, "notes": ["Our DFT code projects the states on free atoms' orbitals, made orthogonal by Löwdin's method, and our own script averages over energy, so counts and shares are approximate.", "A shell's centre is the mean energy of the middle 80% of its filled states, over all its element's atoms, and its marks are the means around their 10% and 90% points. Its count includes its share of the bonds, so a formally empty shell has one too.", "Energies are from the Fermi level, and states are counted down to −12 eV, or −17 for Y 4d. A shell may have gaps between its marks, so its centre is a mean and needn't be a level. Weight in a distant band can pull a mark far out, and the centre too.", "Densities of states are of both spins, and are converged to about 5%, except beside narrow peaks and in dips. Those at the Fermi level are averaged over about 0.1 eV, so beside a steep edge they take in its tail.", "The empty d shell of Ca is projected on for the shares, and not for the counts.", "The d shells of Ca and Y are wide enough to take in part of the neighbours' states, so their weight in the filled states and at the Fermi level can be too high.", "These states are calculated without spin–orbit coupling, which would split Au 5d."], "caution": "Some of these results are doubtful; see the notes after them.", "structure": {"cell": {"a": 3.604, "c": 18.037}, "sites": [["Ca", "2g", 0, 0, 0.1998], ["Ca", "2g", 0, 0, 0.4001], ["Y", "1a", 0, 0, 0], ["Au", "1d", 0.5, 0.5, 0.5], ["Au", "2h", 0.5, 0.5, 0.0921], ["Au", "2h", 0.5, 0.5, 0.3007]], "relaxed_in": "r²SCAN", "starting_structure": "a calculated one from the Alexandria database"}, "values": {"filled_shells": {"Y 4d": {"electrons_per_atom": 2.3, "centre_eV": -2.71, "lower_mark_eV": -5.7, "upper_mark_eV": -0.3}, "Au 5d": {"electrons_per_atom": 9.8, "centre_eV": -4.8, "lower_mark_eV": -5.4, "upper_mark_eV": -4.1}}, "states_at_the_fermi_level_per_eV_per_atom": 0.67, "mean_states_per_eV_per_atom_in_ranges_from_the_fermi_level": {"−1.5 to 0 eV": 0.36, "−0.3 to 0 eV": 0.62, "0 to 0.3 eV": 0.66, "0 to 1.5 eV": 0.59}, "shares_at_the_fermi_level_percent": {"Ca 3d": 38, "Y 4d": 12, "Au 5d": 4, "the rest": 45}, "states_at_the_fermi_level_per_eV_per_atom_of_its_element": {"Ca 3d": 0.64, "Y 4d": 0.82, "Au 5d": 0.06}}, "ground_state": {"method": "r²SCAN", "program": "our DFT code", "energy_above_hull_meV_per_atom": 35, "magnetic_order": "none"}, "notes_on_the_results": {"notes": ["Within 1.5 eV of the Fermi level the density of states, per eV and atom and averaged over about 0.1 eV, is highest (0.71) at +0.05 eV. Within 1.5 eV of the Fermi level it is lowest (0.13) at the lower end of that range.", "The rest of the states lies in shells that aren't named, such as most elements' outer s, or in no orbital, as between the atoms. At the Fermi level it is so large that the named shells are a poor description. Most metals' empty p shells aren't projected on, so their neighbours' counts and shares take in part of that weight."]}, "run_times": {"this_property": ["Our DFT code, r²SCAN single point with density of states, 2 runs (10 atoms, 300 k-points, 1,296-point k-mesh for the density of states): 23 s each on 16 vCPUs (AMD EPYC).", "Of these, the runs added for the analysis of the shells (methods run: r²SCAN) used 6.1 vCPU-minutes.", "Of these, the runs added for the analysis of the Fermi level (methods run: r²SCAN) used 6.1 vCPU-minutes.", "A calculation may also rest on runs that weren't added for it."]}}